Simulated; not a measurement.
{"formula": "MgZn3Al3", "space_group": "P6_3/m", "property": "optical response and colour of a metal", "method": {"name": "r²SCAN", "program": "dft", "known_error": "In our tests on 21 metals, its reflectance near 633 nm missed the measured one by 4 percentage points in the median, but by 19 to 28 in copper, TiN and AuAl₂, and in an earlier test by 38 in VN."}, "notes": ["The spectrum is that of independent particles, without local fields or spin–orbit coupling. The free electrons' damping isn't calculated, but taken as 0.1 eV. The transitions between bands are smeared by 0.1 eV, and their lifetimes, which would smooth peaks and dips, are left out.", "A reflectance is a flat surface's at normal incidence, and the colour is that of its mirror reflection in daylight. They and ε are means over polarisations. The film is free-standing and has that mean ε, and the sunlight is AM1.5G. The sphere is far smaller than the wavelength, and a value for a range is a mean over photon energy.", "The lowest plasmon is taken as the first energy at which ε₁ rises through zero with an ε₂ under 2, or under 5 if that zero is sharp. The strongest peak of energy loss can lie far higher. Over 8 eV ε₁ often grazes zero, so the plasmon can be many eV wide, and another zero could have counted. Its energy hasn't been tested against measurement."], "structure": {"cell": {"a": 7.688, "c": 4.41}, "sites": [["Mg", "2c", "1/3", "2/3", 0.25], ["Zn", "6h", 0.4829, 0.0897, 0.25], ["Al", "6h", 0.2222, 0.2189, 0.25]], "relaxed_in": "r²SCAN", "starting_structure": "a calculated one from the Alexandria database"}, "values": {"unscreened_plasma_energy_of_free_electrons_eV": 7.78, "least_unscreened_plasma_energy_over_polarisations_eV": 7.4, "polarisation_of_plasmon_and_onset": "along c", "lowest_plasmon_eV": 13.91, "interband_onset_eV": null, "reflectance_percent": {"450 nm": 88, "550 nm": 87, "633 nm": 87, "650 nm": 87}, "permittivity_at_633_nm": {"ε1": -45, "ε2": 25}, "interband_ε2": {"0.5 eV": 251, "0.75 eV": 132, "1 eV": 82, "1.25 eV": 61, "1.5 eV": 46, "2 eV": 23, "3 eV": 7.1, "5 eV": 1.4}, "plasmonic_quality_−ε1/ε2_at_633_nm": 1.8, "colour_CIELAB": {"L*": 95, "a*": 0, "b*": 0, "C*": 0}, "sunlight_absorbed_by_an_opaque_piece_percent": 12, "daylight_through_a_10_nm_film_percent": 10, "width_of_hyperbolic_range_eV": 0.0, "absorption_of_a_small_sphere_in_water_um2_per_um3": {"400 to 700 nm": 3.7, "700 to 1350 nm": 1.1}, "mean_interband_ε2_from_800_to_2500_nm": 102}, "ground_state": {"method": "r²SCAN", "program": "dft", "energy_above_hull_meV_per_atom": 108, "magnetic_order": "none"}, "notes_on_the_results": {"notes": ["The free electrons' plasma energy is 7.78 eV (7.4 across c and 8.5 along c). The plasmon is given for light polarised along c, where the crystal conducts best. With the transitions between bands, the lowest plasmon lies at 13.91 eV, where that polarisation's ε₁ rises through zero and ε₂, with the free electrons' part, is 0.36.", "For light polarised along c, the ε₂ of the transitions between bands is already over 1 at 0.3 eV, the lowest energy that is looked at, so no onset is given. A clear window, in which it stays under 1 just above the plasmon, is looked for only where the plasmon lies under 5 eV.", "The absorption of a small sphere of it in water has no strong, clear peak between 0.5 and 5 eV, but rises to 43 μm² per μm³ by 5 eV. The sphere's plasmon needs ε₁ near −3.5 and a small ε₂."]}, "run_times": {"this_property": ["r²SCAN single point with independent-particle optics (14 atoms, 360 k-points, 126 bands, k·p interpolation between the k-points): 85 s on 4 vCPUs (AMD EPYC)."]}}